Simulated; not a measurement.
{"material": "ZrIr₃ on Ge(111)", "family": "metallic compounds on silicon and germanium", "design": {"semiconductor": "Ge", "face": "(111)", "contact": "ZrIr3"}, "name": "ZrIr₃ on Ge(111)", "semiconductor": "Ge", "semiconductor_face": "(111)", "contact": "ZrIr3", "contact_structure": "relaxed from COD 1523584", "contact_space_group": "Pm-3m", "spin": "none, so any magnetic order is left out", "terminating_element": null, "segregated_element": null, "method": "Periodic cells of alternating semiconductor and contact, each with two interfaces and its own orientation of the contact, which takes the strain. The learned potential PET-MAD chose each cell's endings and arrangement. Our DFT code then relaxed all but the semiconductor's middle in r²SCAN (PAW, 480 eV). A barrier joins r²SCAN's Fermi level to the bulk's HSE06 band edges through the electrostatic potential in that middle, with spin–orbit coupling in the valence edge. It and the interface energy are means of the cell's two interfaces. The interface energy is against the bulk semiconductor and the strained contact, whose strain energy is the learned potential's, at the chemical potentials given, which are in the middle of any range that is left free, and against the pure element for any added atoms. That with no reservoir has each cell at the potentials that favour it least, of those that the two crystals allow. A relaxation has settled once its forces are under 0.12 eV/Å and the next step promises under 0.03 eV, or once they are under 0.35 eV/Å and two steps have gained under 0.03 eV.", "check_against_measurements": {"summary": "This method failed its comparison with measurements on such contacts. Against published barriers of 12 compound contacts on Si and Ge, half of them sputtered nitrides and most with one reading, it was 0.30 eV off (root mean square). The difference between two contacts was 0.36 eV off, which is worse than the 0.26 eV of predicting none, and had the right sign in only 7 of 18 pairs that differ by 0.2 eV or more. Three of the nitrides, including the worst miss, had an amorphous layer at the interface, which the calculation lacks, but it fails without them too. SiGe and interface energies are unchecked. So these values are this method's, and aren't known to be a real contact's.", "properties": {}}, "known_limit": "In the comparison with measurements, six of the seven contacts on Ge whose electron barriers were calculated under 0.35 eV measure 0.49 to 0.60 eV. So a low calculated electron barrier on Ge, or a high one for holes, is probably not a real contact's.", "notes": ["every interface is clean and at 0 K; the search lets the outer 3 to 4 Å of each crystal mix, which for a reactive metal can take up most or all of the contact, as that may be only 11 Å thick", "the search is short and can miss the lowest arrangement, and the barriers have no image lowering or band bending", "the k-mesh is shifted to leave out the zone's centre, so states at a band's very edge aren't sampled; a negative barrier means that the Fermi level lies in the band, and its size is rough", "VASP supplied the band edges' small steps from the k-mesh to the true extrema, and the spin–orbit shift"], "caution": "Some of these results are doubtful; see the notes after them.", "electron_barrier_eV": 0.57, "hole_barrier_eV": 0.08, "hse06_band_gap_eV": 0.65, "interface_energy_J_per_m2": 0.76, "interface_energy_with_no_reservoir_J_per_m2": 1.03, "values_are": "means over the cells", "cells_without_a_result": 0, "barrier_standard_error_eV": 0.11, "barrier_standard_error_is": "from the difference between a cell's two interfaces", "chemical_potentials_against_the_elements_eV": {"Ge": 0.0, "Zr": -1.61, "Ir": -0.54}, "cells": [{"contact_face": "(111)", "contact_strains_percent": [-5.1, -5.1], "area_angstrom2": 97.6, "formula": "Ge106Ir70Zr25", "electron_barrier_eV": 0.53, "hole_barrier_eV": 0.12, "interface_energy_J_per_m2": 0.76, "rough_electron_barriers_at_the_semiconductors_upper_and_lower_faces_from_the_field_in_its_middle_eV": [0.64, 0.41], "k_mesh": [4, 4, 1], "largest_force_eV_per_angstrom": 0.104, "relaxation_settled": true, "thickest_mixed_layer_angstrom": 3.6, "contact_atoms": 95, "contact_atoms_over_3.6_angstrom_from_the_semiconductors": 49, "structure_from_the_learned_potential": {"lattice_angstrom": [[-2.007, 10.427, 0.0], [-8.027, -6.951, 0.0], [-1.602, -4.87, 39.146]], "species": ["Zr", "Zr", "Zr", "Zr", "Ir", "Ir", "Ir", "Ir", "Ir", "Ir", "Ir", "Ir", "Ir", "Ir", "Ir", "Ir", "Ir", "Ir", "Ir", "Ir", "Ir", "Ir", "Ir", "Ir", "Ir", "Ir", "Zr", "Zr", "Zr", "Ir", "Ir", "Zr", "Ge", "Ge", "Ge", "Ge", "Ge", "Ge", "Ge", "Zr", "Ge", "Ge", "Ge", "Ge", "Ge", "Ge", "Ge", "Ge", "Ge", "Ge", "Ge", "Ge", "Ge", "Ge", "Ge", "Ge", "Ge", "Ge", "Ge", "Ge", "Ge", "Ge", "Ge", "Ge", "Ge", "Ge", "Ge", "Ge", "Ge", "Ge", "Ge", "Ge", "Ge", "Ge", "Ge", "Ge", "Ge", "Ge", "Ge", "Ge", "Ge", "Ge", "Ge", "Ge", "Ge", "Ge", "Ge", "Ge", "Ge", "Ge", "Ge", "Ge", "Ge", "Ge", "Ge", "Ge", "Ge", "Ge", "Ge", "Ge", "Ge", "Ge", "Ge", "Ge", "Ge", "Ge", "Ge", "Ge", "Ge", "Ge", "Ge", "Ge", "Ge", "Ge", "Ge", "Ge", "Ge", "Ge", "Ge", "Ge", "Ge", "Ge", "Ge", "Ge", "Ge", "Ge", "Ge", "Ge", "Ge", "Ge", "Ge", "Ge", "Ir", "Ir", "Ge", "Ir", "Ir", "Ir", "Ge", "Zr", "Ge", "Ir", "Ge", "Zr", "Ge", "Ir", "Zr", "Ir", "Zr", "Ge", "Ir", "Ir", "Ir", "Ir", "Ge", "Ir", "Ir", "Ir", "Ir", "Zr", "Ir", "Zr", "Ir", "Ir", "Ir", "Zr", "Ir", "Zr", "Ir", "Ir", "Ir", "Ir", "Ir", "Zr", "Zr", "Zr", "Zr", "Ir", "Ir", "Ir", "Ir", "Ir", "Ir", "Ir", "Ir", "Ir", "Ir", "Ir", "Ir", "Zr", "Zr", "Zr", "Zr", "Ir", "Ir", "Ir", "Ir", "Ir", "Ir", "Ir", "Ir"], "cartesian_positions_angstrom": [[-8.039, 2.045, -15.447], [-4.008, 5.528, -15.452], [-2.992, 0.325, -15.44], [-7.061, -3.209, -15.394], [-3.482, 2.918, -15.443], [-6.541, 6.361, -15.31], [-5.039, -1.428, -15.297], [-4.503, 8.135, -15.319], [-1.528, 4.608, -15.312], [-5.531, 1.164, -15.346], [-2.525, 9.871, -15.276], [-7.526, -0.571, -15.313], [-6.032, 3.781, -15.332], [-2.019, 7.264, -15.281], [-8.552, 4.649, -15.268], [-1.051, 2.067, -14.803], [-9.047, 3.194, -13.042], [-5.501, -2.901, -13.041], [-3.926, 1.522, -13.147], [-3.514, -1.162, -13.043], [-5.019, 6.676, -13.059], [-8.522, 0.563, -13.013], [-4.44, 4.044, -13.126], [-6.475, 2.327, -13.007], [-8.077, -2.107, -13.059], [-2.476, 5.744, -12.95], [-6.011, -0.278, -12.952], [-3.008, 8.389, -12.908], [-7.006, 4.92, -12.921], [-1.54, 0.597, -12.605], [-7.554, -4.646, -12.566], [-2.048, 3.232, -11.824], [-4.088, 5.587, -11.073], [-3.441, 0.272, -11.04], [-7.956, 1.995, -11.027], [-8.877, -0.838, -11.03], [-5.072, 2.814, -11.044], [-6.792, -2.988, -10.984], [-7.885, -6.392, -10.888], [-3.936, -2.59, -10.806], [-2.019, 3.502, -8.879], [-4.004, 6.877, -8.736], [-8.093, -0.009, -8.72], [-5.938, 3.454, -8.708], [-6.146, -3.405, -8.592], [-3.926, 0.058, -8.59], [-8.014, -6.863, -8.503], [-2.034, 8.132, -7.825], [-4.024, -2.311, -7.814], [-6.043, 1.148, -7.821], [-7.951, 4.659, -7.806], [-3.958, 4.589, -7.771], [-1.971, 1.297, -7.754], [-8.163, -2.286, -7.738], [-8.027, -2.317, -5.325], [-2.007, 8.11, -5.325], [-6.02, 1.158, -5.325], [-8.027, 4.634, -5.325], [-2.007, 1.158, -5.325], [-4.013, 4.634, -5.325], [-4.013, -2.317, -5.325], [-6.02, -1.158, -4.506], [-8.027, 2.317, -4.506], [-4.013, 2.317, -4.506], [-6.02, 5.793, -4.506], [-8.027, -4.634, -4.506], [-2.007, 5.793, -4.506], [-2.007, -1.158, -4.506], [-6.02, -1.158, -2.048], [-8.027, 2.317, -2.048], [-4.013, 2.317, -2.048], [-6.02, 5.793, -2.048], [-8.027, -4.634, -2.048], [-2.007, 5.793, -2.048], [-2.007, -1.158, -2.048], [-4.013, 0.0, -1.229], [-6.02, 3.476, -1.229], [-2.007, 3.476, -1.229], [-4.013, 6.951, -1.229], [-6.02, -3.476, -1.229], [-8.027, 0.0, -1.229], [-2.007, 10.427, -1.229], [-4.013, 0.0, 1.229], [-6.02, 3.476, 1.229], [-2.007, 3.476, 1.229], [-4.013, 6.951, 1.229], [-6.02, -3.476, 1.229], [-8.027, 0.0, 1.229], [0.0, 0.0, 1.229], [-2.007, 1.158, 2.048], [-4.013, 4.634, 2.048], [-8.027, -2.317, 2.048], [-2.007, 8.11, 2.048], [-4.013, -2.317, 2.048], [-6.02, 1.158, 2.048], [-8.027, 4.634, 2.048], [-2.007, 1.158, 4.506], [-4.013, 4.634, 4.506], [-8.027, -2.317, 4.506], [-2.007, 8.11, 4.506], [-4.013, -2.317, 4.506], [-6.02, 1.158, 4.506], [-8.027, 4.634, 4.506], [-8.027, -4.634, 5.325], [-2.007, 5.793, 5.325], [-6.02, -1.158, 5.325], [-8.027, 2.317, 5.325], [-2.007, -1.158, 5.325], [-4.013, 2.317, 5.325], [-6.02, 5.793, 5.325], [-2.077, 5.782, 7.754], [-5.998, -1.166, 7.765], [-1.976, -1.178, 7.765], [-4.068, 2.369, 7.782], [-5.995, 5.788, 7.79], [-8.049, -4.632, 7.848], [-8.013, 2.334, 7.868], [-8.062, -0.08, 8.507], [-3.955, 0.033, 8.511], [-5.985, -3.476, 8.59], [-2.076, 3.496, 8.626], [-4.022, 6.978, 8.699], [-2.025, 10.395, 8.698], [-6.04, 3.536, 8.793], [-7.892, -0.989, 10.762], [-3.383, 0.427, 10.86], [-5.993, -3.47, 11.051], [-2.454, 3.653, 11.077], [-0.315, -0.157, 11.19], [-3.984, 7.059, 11.218], [-6.218, 4.263, 11.292], [-6.044, 0.254, 11.769], [-4.646, 2.301, 11.909], [-8.185, -3.079, 12.096], [-4.519, -1.811, 12.146], [-1.776, 1.601, 12.283], [-2.147, -1.246, 12.363], [-4.112, 4.996, 12.438], [-9.204, 0.058, 12.494], [-6.819, -5.504, 12.805], [-6.931, 2.563, 13.256], [-9.482, 2.241, 13.508], [-6.137, 5.829, 13.783], [-4.242, 0.612, 13.959], [-3.094, 3.477, 14.114], [-7.062, 0.21, 14.105], [-3.481, 7.098, 14.307], [-1.287, 5.364, 14.308], [-6.553, -2.457, 14.354], [-1.338, 0.194, 14.414], [-0.636, 2.739, 14.496], [-3.866, -2.175, 14.539], [-5.968, 3.709, 15.188], [-6.912, -5.988, 15.441], [-8.578, 1.221, 15.651], [-3.788, 2.348, 16.224], [-3.206, -0.256, 16.307], [-7.693, -1.118, 16.538], [-2.195, 6.717, 16.735], [-6.754, 5.723, 16.805], [-7.208, -3.734, 16.741], [-5.879, 0.84, 16.755], [-4.66, 7.61, 16.807], [-1.244, 1.476, 16.804], [-4.201, 4.98, 16.71], [-1.727, 4.081, 16.842], [-5.181, -1.963, 16.814], [-2.512, 9.407, 16.98], [-7.608, 2.953, 17.142], [-4.11, 0.948, 18.87], [-8.155, -2.531, 19.064], [-5.134, 6.137, 19.088], [-9.126, 2.667, 19.288], [-3.626, -1.643, 19.048], [-7.624, -5.174, 19.032], [-4.649, 3.516, 18.88], [-8.643, 0.082, 18.975], [-6.154, -0.783, 19.056], [-2.127, 2.654, 19.176], [-7.13, 4.404, 19.266], [-3.124, 7.874, 19.147], [-6.626, 1.795, 19.271], [-2.655, 5.279, 19.164], [-5.647, -3.41, 19.091], [-1.618, 0.081, 19.217], [-2.159, -1.375, 21.442], [-6.162, -4.85, 21.47], [-3.158, 3.844, 21.416], [-7.173, 0.354, 21.457], [-3.672, 6.472, 21.589], [-7.645, 2.969, 21.597], [-2.655, 1.232, 21.536], [-6.668, -2.242, 21.449], [-4.156, -3.103, 21.344], [-0.131, 0.369, 21.498], [-5.128, 2.117, 21.431], [-1.146, 5.594, 21.396], [-4.649, -0.507, 21.369], [-0.628, 2.956, 21.406], [-5.618, 4.706, 21.44], [-1.641, 8.158, 21.477]]}, "structure_relaxed_in_r2scan": {"lattice_angstrom": [[-2.007, 10.427, 0.0], [-8.027, -6.951, 0.0], [-1.634, -5.073, 39.147]], "species": ["Zr", "Zr", "Zr", "Zr", "Ir", "Ir", "Ir", "Ir", "Ir", "Ir", "Ir", "Ir", "Ir", "Ir", "Ir", "Ir", "Ir", "Ir", "Ir", "Ir", "Ir", "Ir", "Ir", "Ir", "Ir", "Ir", "Zr", "Zr", "Zr", "Ir", "Ir", "Zr", "Ge", "Ge", "Ge", "Ge", "Ge", "Ge", "Ge", "Zr", "Ge", "Ge", "Ge", "Ge", "Ge", "Ge", "Ge", "Ge", "Ge", "Ge", "Ge", "Ge", "Ge", "Ge", "Ge", "Ge", "Ge", "Ge", "Ge", "Ge", "Ge", "Ge", "Ge", "Ge", "Ge", "Ge", "Ge", "Ge", "Ge", "Ge", "Ge", "Ge", "Ge", "Ge", "Ge", "Ge", "Ge", "Ge", "Ge", "Ge", "Ge", "Ge", "Ge", "Ge", "Ge", "Ge", "Ge", "Ge", "Ge", "Ge", "Ge", "Ge", "Ge", "Ge", "Ge", "Ge", "Ge", "Ge", "Ge", "Ge", "Ge", "Ge", "Ge", "Ge", "Ge", "Ge", "Ge", "Ge", "Ge", "Ge", "Ge", "Ge", "Ge", "Ge", "Ge", "Ge", "Ge", "Ge", "Ge", "Ge", "Ge", "Ge", "Ge", "Ge", "Ge", "Ge", "Ge", "Ge", "Ge", "Ge", "Ge", "Ge", "Ir", "Ir", "Ge", "Ir", "Ir", "Ir", "Ge", "Zr", "Ge", "Ir", "Ge", "Zr", "Ge", "Ir", "Zr", "Ir", "Zr", "Ge", "Ir", "Ir", "Ir", "Ir", "Ge", "Ir", "Ir", "Ir", "Ir", "Zr", "Ir", "Zr", "Ir", "Ir", "Ir", "Zr", "Ir", "Zr", "Ir", "Ir", "Ir", "Ir", "Ir", "Zr", "Zr", "Zr", "Zr", "Ir", "Ir", "Ir", "Ir", "Ir", "Ir", "Ir", "Ir", "Ir", "Ir", "Ir", "Ir", "Zr", "Zr", "Zr", "Zr", "Ir", "Ir", "Ir", "Ir", "Ir", "Ir", "Ir", "Ir"], "cartesian_positions_angstrom": [[-8.035, 2.148, -15.407], [-4.0, 5.65, -15.466], [-2.99, 0.427, -15.399], [-7.048, -3.095, -15.384], [-3.475, 3.028, -15.489], [-6.544, 6.48, -15.32], [-5.033, -1.309, -15.313], [-4.5, 8.239, -15.312], [-1.531, 4.725, -15.339], [-5.522, 1.283, -15.336], [-2.525, 9.978, -15.293], [-7.527, -0.46, -15.321], [-6.023, 3.894, -15.373], [-2.012, 7.366, -15.284], [-8.54, 4.751, -15.331], [-1.037, 2.188, -14.915], [-9.05, 3.327, -13.08], [-5.515, -2.781, -13.001], [-3.949, 1.658, -13.096], [-3.531, -1.057, -12.981], [-5.032, 6.802, -13.014], [-8.527, 0.66, -13.03], [-4.408, 4.182, -13.225], [-6.467, 2.46, -12.948], [-8.113, -1.999, -13.112], [-2.484, 5.879, -12.692], [-6.021, -0.162, -13.001], [-3.017, 8.504, -12.961], [-7.007, 5.04, -13.009], [-1.526, 0.715, -12.722], [-7.56, -4.531, -12.581], [-2.057, 3.318, -11.834], [-4.214, 5.724, -11.002], [-3.332, 0.394, -11.044], [-8.033, 2.144, -11.061], [-8.703, -0.703, -10.998], [-5.084, 3.077, -11.04], [-6.863, -2.878, -10.974], [-7.931, -6.291, -10.914], [-4.024, -2.482, -10.755], [-2.036, 3.484, -8.868], [-4.038, 6.869, -8.663], [-8.101, -0.057, -8.633], [-5.955, 3.43, -8.671], [-6.102, -3.427, -8.602], [-3.952, 0.04, -8.623], [-8.037, -6.882, -8.54], [-2.044, 8.12, -7.823], [-4.017, -2.316, -7.788], [-6.049, 1.121, -7.827], [-7.968, 4.631, -7.817], [-3.969, 4.567, -7.754], [-1.994, 1.267, -7.757], [-8.141, -2.349, -7.743], [-8.027, -2.317, -5.325], [-2.007, 8.11, -5.325], [-6.02, 1.158, -5.325], [-8.027, 4.634, -5.325], [-2.007, 1.158, -5.325], [-4.013, 4.634, -5.325], [-4.013, -2.317, -5.325], [-6.02, -1.158, -4.506], [-8.027, 2.317, -4.506], [-4.013, 2.317, -4.506], [-6.02, 5.793, -4.506], [-8.027, -4.634, -4.506], [-2.007, 5.793, -4.506], [-2.007, -1.158, -4.506], [-6.02, -1.158, -2.048], [-8.027, 2.317, -2.048], [-4.013, 2.317, -2.048], [-6.02, 5.793, -2.048], [-8.027, -4.634, -2.048], [-2.007, 5.793, -2.048], [-2.007, -1.158, -2.048], [-4.013, 0.0, -1.229], [-6.02, 3.476, -1.229], [-2.007, 3.476, -1.229], [-4.013, 6.951, -1.229], [-6.02, -3.476, -1.229], [-8.027, 0.0, -1.229], [-2.007, 10.427, -1.229], [-4.013, 0.0, 1.229], [-6.02, 3.476, 1.229], [-2.007, 3.476, 1.229], [-4.013, 6.951, 1.229], [-6.02, -3.476, 1.229], [-8.027, 0.0, 1.229], [0.0, 0.0, 1.229], [-2.007, 1.158, 2.048], [-4.013, 4.634, 2.048], [-8.027, -2.317, 2.048], [-2.007, 8.11, 2.048], [-4.013, -2.317, 2.048], [-6.02, 1.158, 2.048], [-8.027, 4.634, 2.048], [-2.007, 1.158, 4.506], [-4.013, 4.634, 4.506], [-8.027, -2.317, 4.506], [-2.007, 8.11, 4.506], [-4.013, -2.317, 4.506], [-6.02, 1.158, 4.506], [-8.027, 4.634, 4.506], [-8.027, -4.634, 5.325], [-2.007, 5.793, 5.325], [-6.02, -1.158, 5.325], [-8.027, 2.317, 5.325], [-2.007, -1.158, 5.325], [-4.013, 2.317, 5.325], [-6.02, 5.793, 5.325], [-2.051, 5.807, 7.75], [-5.99, -1.146, 7.765], [-1.979, -1.134, 7.756], [-4.061, 2.386, 7.784], [-5.989, 5.803, 7.777], [-8.035, -4.645, 7.828], [-7.995, 2.328, 7.885], [-8.038, -0.076, 8.528], [-3.962, 0.059, 8.527], [-5.987, -3.467, 8.539], [-2.038, 3.504, 8.565], [-4.012, 7.014, 8.64], [-2.009, 10.392, 8.692], [-6.015, 3.555, 8.784], [-7.881, -1.001, 10.784], [-3.436, 0.489, 10.888], [-5.96, -3.557, 10.981], [-2.325, 3.666, 10.995], [-0.314, -0.101, 11.173], [-3.966, 7.168, 11.134], [-6.063, 4.382, 11.26], [-6.038, 0.192, 11.839], [-4.634, 2.368, 11.994], [-8.096, -3.12, 12.057], [-4.501, -1.918, 12.108], [-1.766, 1.639, 12.281], [-2.203, -1.153, 12.356], [-3.895, 5.064, 12.313], [-9.544, -0.09, 12.254], [-6.758, -5.512, 12.858], [-7.042, 2.552, 12.886], [-9.53, 2.146, 13.355], [-5.796, 5.595, 13.937], [-4.237, 0.501, 13.964], [-3.044, 3.384, 14.019], [-7.087, 0.361, 14.132], [-3.462, 7.198, 14.276], [-1.295, 5.346, 14.214], [-6.628, -2.324, 14.325], [-1.332, 0.17, 14.382], [-0.568, 2.699, 14.472], [-3.94, -2.268, 14.508], [-6.138, 3.247, 15.025], [-7.027, -6.225, 15.419], [-8.719, 1.141, 15.617], [-3.804, 2.275, 16.17], [-3.268, -0.368, 16.32], [-7.745, -1.178, 16.519], [-2.282, 6.61, 16.72], [-6.804, 5.548, 16.754], [-7.237, -3.837, 16.706], [-5.926, 0.751, 16.746], [-4.713, 7.486, 16.775], [-1.315, 1.44, 16.749], [-4.296, 4.957, 15.956], [-1.768, 4.038, 16.824], [-5.245, -2.071, 16.81], [-2.592, 9.349, 16.99], [-7.633, 2.893, 17.159], [-4.146, 0.901, 18.849], [-8.204, -2.613, 19.036], [-5.16, 6.054, 19.08], [-9.156, 2.597, 19.278], [-3.675, -1.723, 19.024], [-7.684, -5.246, 19.007], [-4.7, 3.499, 18.516], [-8.69, 0.003, 18.972], [-6.195, -0.863, 19.032], [-2.198, 2.598, 19.157], [-7.14, 4.31, 19.271], [-3.18, 7.796, 19.105], [-6.642, 1.729, 19.265], [-2.706, 5.202, 19.202], [-5.679, -3.512, 19.049], [-1.673, 0.01, 19.2], [-2.192, -1.469, 21.45], [-6.186, -4.947, 21.46], [-3.194, 3.751, 21.424], [-7.191, 0.266, 21.43], [-3.7, 6.387, 21.589], [-7.671, 2.87, 21.612], [-2.676, 1.14, 21.526], [-6.687, -2.339, 21.418], [-4.189, -3.203, 21.334], [-0.155, 0.266, 21.502], [-5.151, 2.041, 21.382], [-1.164, 5.493, 21.41], [-4.674, -0.59, 21.348], [-0.657, 2.867, 21.412], [-5.649, 4.615, 21.457], [-1.669, 8.068, 21.466]]}}, {"contact_face": "(111)", "contact_strains_percent": [-5.1, -5.1], "area_angstrom2": 97.6, "formula": "Ge102Ir68Zr25", "electron_barrier_eV": 0.61, "hole_barrier_eV": 0.04, "interface_energy_J_per_m2": 0.76, "rough_electron_barriers_at_the_semiconductors_upper_and_lower_faces_from_the_field_in_its_middle_eV": [0.8, 0.42], "depth_of_the_deepest_atom_whose_bonding_differs_from_the_bulks_angstrom": 4.1, "k_mesh": [4, 4, 1], "largest_force_eV_per_angstrom": 0.074, "relaxation_settled": true, "thickest_mixed_layer_angstrom": 2.6, "contact_atoms": 93, "contact_atoms_over_3.6_angstrom_from_the_semiconductors": 53, "structure_from_the_learned_potential": {"lattice_angstrom": [[-2.007, 10.427, 0.0], [-8.027, -6.951, 0.0], [-1.839, -4.707, 37.999]], "species": ["Zr", "Zr", "Ir", "Ir", "Ir", "Zr", "Ir", "Ir", "Ir", "Ir", "Ir", "Zr", "Ir", "Ir", "Ir", "Ir", "Ge", "Ir", "Ir", "Ir", "Zr", "Zr", "Ir", "Ir", "Ir", "Zr", "Ir", "Ir", "Ir", "Ir", "Ge", "Ge", "Ge", "Ge", "Ge", "Ge", "Zr", "Zr", "Ge", "Ge", "Ge", "Ge", "Ge", "Ge", "Ge", "Ge", "Ge", "Ge", "Ge", "Ge", "Ge", "Ge", "Ge", "Ge", "Ge", "Ge", "Ge", "Ge", "Ge", "Ge", "Ge", "Ge", "Ge", "Ge", "Ge", "Ge", "Ge", "Ge", "Ge", "Ge", "Ge", "Ge", "Ge", "Ge", "Ge", "Ge", "Ge", "Ge", "Ge", "Ge", "Ge", "Ge", "Ge", "Ge", "Ge", "Ge", "Ge", "Ge", "Ge", "Ge", "Ge", "Ge", "Ge", "Ge", "Ge", "Ge", "Ge", "Ge", "Ge", "Ge", "Ge", "Ge", "Ge", "Ge", "Ge", "Ge", "Ge", "Ge", "Ge", "Ge", "Ge", "Ge", "Ge", "Ge", "Ge", "Ge", "Ge", "Ge", "Ge", "Ge", "Ge", "Ge", "Ge", "Ge", "Ge", "Ir", "Ge", "Ge", "Ge", "Ge", "Ge", "Ir", "Ir", "Ge", "Ir", "Ir", "Ge", "Ir", "Zr", "Zr", "Ge", "Ir", "Zr", "Zr", "Ir", "Ir", "Ir", "Zr", "Ir", "Ir", "Ir", "Ir", "Zr", "Ir", "Zr", "Zr", "Ir", "Ir", "Ir", "Ir", "Ir", "Ir", "Ir", "Zr", "Zr", "Zr", "Zr", "Ir", "Ir", "Ir", "Ir", "Ir", "Ir", "Ir", "Ir", "Ir", "Ir", "Ir", "Ir", "Zr", "Zr", "Zr", "Zr", "Ir", "Ir", "Ir", "Ir", "Ir", "Ir", "Ir", "Ir", "Ir", "Ir", "Ir", "Ir"], "cartesian_positions_angstrom": [[-1.641, 7.409, -15.21], [-0.664, 2.183, -15.197], [-5.134, 1.327, -15.242], [-6.657, -3.013, -15.21], [-3.156, 3.043, -15.254], [-4.639, -1.26, -15.113], [-2.658, 0.473, -15.236], [-8.165, 4.793, -15.167], [-1.144, 4.79, -15.19], [-7.66, 2.186, -15.168], [-7.148, -0.42, -15.156], [-5.642, 3.913, -15.052], [-6.146, 6.542, -15.12], [-3.651, 5.664, -15.142], [-2.147, 10.023, -15.131], [-4.154, 8.285, -15.105], [-5.67, -4.122, -13.134], [-8.648, -0.749, -12.915], [-3.67, 1.604, -12.942], [-8.143, -3.323, -12.912], [-6.487, 1.05, -12.912], [-2.728, 4.337, -12.922], [-7.195, 3.648, -12.786], [-9.154, 1.913, -12.831], [-3.144, 7.102, -12.855], [-1.772, -0.532, -12.879], [-6.141, -1.593, -12.687], [-7.643, -5.865, -12.798], [-3.665, -2.406, -12.679], [-5.186, 5.429, -12.657], [-5.094, 3.206, -11.591], [-1.538, 2.115, -11.633], [-4.366, -0.39, -11.43], [-9.511, 0.352, -10.961], [-4.475, 6.954, -10.84], [-9.012, 3.297, -10.83], [-7.79, -2.056, -10.675], [-7.0, 5.232, -10.582], [-1.97, 3.391, -8.966], [-4.065, -0.08, -8.859], [-5.891, 3.418, -8.795], [-6.088, -3.458, -8.686], [-8.1, -0.001, -8.668], [-2.0, 10.37, -8.562], [-4.107, 6.915, -8.437], [-6.013, 1.115, -7.866], [-2.065, 1.128, -7.886], [-3.924, 4.536, -7.821], [-8.127, -2.398, -7.752], [-8.017, 4.601, -7.76], [-4.12, -2.297, -7.76], [-2.053, 8.078, -7.73], [-8.027, -2.317, -5.325], [-2.007, 8.11, -5.325], [-6.02, 1.158, -5.325], [-8.027, 4.634, -5.325], [-2.007, 1.158, -5.325], [-4.013, 4.634, -5.325], [-4.013, -2.317, -5.325], [-6.02, -1.158, -4.506], [-8.027, 2.317, -4.506], [-4.013, 2.317, -4.506], [-6.02, 5.793, -4.506], [-8.027, -4.634, -4.506], [-2.007, 5.793, -4.506], [-2.007, -1.158, -4.506], [-6.02, -1.158, -2.048], [-8.027, 2.317, -2.048], [-4.013, 2.317, -2.048], [-6.02, 5.793, -2.048], [-8.027, -4.634, -2.048], [-2.007, 5.793, -2.048], [-2.007, -1.158, -2.048], [-4.013, 0.0, -1.229], [-6.02, 3.476, -1.229], [-2.007, 3.476, -1.229], [-4.013, 6.951, -1.229], [-6.02, -3.476, -1.229], [-8.027, 0.0, -1.229], [-2.007, 10.427, -1.229], [-4.013, 0.0, 1.229], [-6.02, 3.476, 1.229], [-2.007, 3.476, 1.229], [-4.013, 6.951, 1.229], [-6.02, -3.476, 1.229], [-8.027, 0.0, 1.229], [0.0, 0.0, 1.229], [-2.007, 1.158, 2.048], [-4.013, 4.634, 2.048], [-8.027, -2.317, 2.048], [-2.007, 8.11, 2.048], [-4.013, -2.317, 2.048], [-6.02, 1.158, 2.048], [-8.027, 4.634, 2.048], [-2.007, 1.158, 4.506], [-4.013, 4.634, 4.506], [-8.027, -2.317, 4.506], [-2.007, 8.11, 4.506], [-4.013, -2.317, 4.506], [-6.02, 1.158, 4.506], [-8.027, 4.634, 4.506], [-8.027, -4.634, 5.325], [-2.007, 5.793, 5.325], [-6.02, -1.158, 5.325], [-8.027, 2.317, 5.325], [-2.007, -1.158, 5.325], [-4.013, 2.317, 5.325], [-6.02, 5.793, 5.325], [-8.071, -4.668, 7.7], [-5.948, 5.801, 7.773], [-2.001, 5.74, 7.76], [-3.935, 2.257, 7.776], [-6.063, -1.09, 7.858], [-8.095, 2.312, 7.844], [-1.912, -1.086, 7.862], [-6.058, -3.492, 8.356], [-5.979, 3.401, 8.454], [-3.924, 6.982, 8.626], [-1.957, 3.436, 8.666], [-8.147, -0.001, 8.765], [-3.993, -0.018, 8.789], [-7.919, -6.782, 8.955], [-6.622, -3.691, 10.701], [-5.752, 2.835, 10.801], [-4.184, -2.81, 10.878], [-3.76, 7.161, 11.062], [-9.323, -0.13, 11.063], [-1.414, 3.017, 11.158], [-1.323, -0.845, 11.207], [-3.561, 0.53, 11.279], [-4.49, 4.916, 11.442], [-7.694, -5.897, 11.399], [-7.963, -1.99, 11.866], [-7.33, 4.355, 12.017], [-3.592, 2.833, 12.386], [-3.51, -2.082, 13.026], [-6.254, -0.785, 13.016], [-8.402, 0.368, 13.359], [-5.71, -3.595, 13.445], [-2.502, 5.396, 13.462], [-9.052, 2.767, 13.442], [-2.969, 8.22, 13.43], [-6.266, 2.178, 13.564], [-1.559, 0.644, 13.569], [-4.248, 0.359, 13.651], [-0.713, 3.171, 13.708], [-5.54, 4.943, 13.722], [-3.471, 2.702, 15.284], [-5.009, -1.621, 15.374], [-1.974, 7.039, 15.693], [-2.487, 9.66, 15.774], [-7.971, 1.816, 15.782], [-4.499, 7.898, 15.668], [-7.029, -3.412, 15.796], [-8.493, 4.424, 15.784], [-7.504, -0.797, 15.746], [-6.51, 6.17, 15.857], [-3.988, 5.282, 15.863], [-1.502, 4.412, 15.89], [-5.956, 3.559, 15.932], [-5.458, 0.97, 15.948], [-1.004, 1.831, 15.958], [-2.992, 0.102, 15.947], [-5.481, 5.014, 18.235], [-9.494, 1.529, 18.171], [-4.492, -0.229, 18.21], [-8.493, -3.672, 18.25], [-3.469, 6.757, 18.1], [-7.499, 3.266, 18.148], [-2.5, 1.544, 18.164], [-6.487, -1.941, 18.074], [-1.963, -1.09, 18.127], [-5.99, -4.559, 18.126], [-2.986, 4.116, 18.139], [-6.999, 0.657, 18.149], [-3.969, -2.811, 18.094], [-7.978, -6.298, 18.161], [-4.958, 2.401, 18.162], [-8.991, -1.063, 18.13], [-6.487, 2.122, 20.477], [-2.476, 5.596, 20.448], [-5.486, -3.087, 20.363], [-1.472, 0.382, 20.449], [-4.486, 3.859, 20.535], [-8.488, 0.378, 20.554], [-3.47, -1.358, 20.472], [-7.483, -4.842, 20.506], [-4.978, 6.475, 20.469], [-8.986, 2.99, 20.53], [-3.983, 1.246, 20.512], [-7.99, -2.208, 20.501], [-6.997, 4.724, 20.513], [-2.971, 8.201, 20.512], [-6.0, -0.481, 20.5], [-1.97, 2.986, 20.517]]}, "structure_relaxed_in_r2scan": {"lattice_angstrom": [[-2.007, 10.427, 0.0], [-8.027, -6.951, 0.0], [-1.971, -4.702, 38.016]], "species": ["Zr", "Zr", "Ir", "Ir", "Ir", "Zr", "Ir", "Ir", "Ir", "Ir", "Ir", "Zr", "Ir", "Ir", "Ir", "Ir", "Ge", "Ir", "Ir", "Ir", "Zr", "Zr", "Ir", "Ir", "Ir", "Zr", "Ir", "Ir", "Ir", "Ir", "Ge", "Ge", "Ge", "Ge", "Ge", "Ge", "Zr", "Zr", "Ge", "Ge", "Ge", "Ge", "Ge", "Ge", "Ge", "Ge", "Ge", "Ge", "Ge", "Ge", "Ge", "Ge", "Ge", "Ge", "Ge", "Ge", "Ge", "Ge", "Ge", "Ge", "Ge", "Ge", "Ge", "Ge", "Ge", "Ge", "Ge", "Ge", "Ge", "Ge", "Ge", "Ge", "Ge", "Ge", "Ge", "Ge", "Ge", "Ge", "Ge", "Ge", "Ge", "Ge", "Ge", "Ge", "Ge", "Ge", "Ge", "Ge", "Ge", "Ge", "Ge", "Ge", "Ge", "Ge", "Ge", "Ge", "Ge", "Ge", "Ge", "Ge", "Ge", "Ge", "Ge", "Ge", "Ge", "Ge", "Ge", "Ge", "Ge", "Ge", "Ge", "Ge", "Ge", "Ge", "Ge", "Ge", "Ge", "Ge", "Ge", "Ge", "Ge", "Ge", "Ge", "Ge", "Ge", "Ir", "Ge", "Ge", "Ge", "Ge", "Ge", "Ir", "Ir", "Ge", "Ir", "Ir", "Ge", "Ir", "Zr", "Zr", "Ge", "Ir", "Zr", "Zr", "Ir", "Ir", "Ir", "Zr", "Ir", "Ir", "Ir", "Ir", "Zr", "Ir", "Zr", "Zr", "Ir", "Ir", "Ir", "Ir", "Ir", "Ir", "Ir", "Zr", "Zr", "Zr", "Zr", "Ir", "Ir", "Ir", "Ir", "Ir", "Ir", "Ir", "Ir", "Ir", "Ir", "Ir", "Ir", "Zr", "Zr", "Zr", "Zr", "Ir", "Ir", "Ir", "Ir", "Ir", "Ir", "Ir", "Ir", "Ir", "Ir", "Ir", "Ir"], "cartesian_positions_angstrom": [[-1.541, 7.433, -15.168], [-0.566, 2.212, -15.232], [-5.028, 1.358, -15.241], [-6.57, -2.981, -15.257], [-3.068, 3.063, -15.282], [-4.545, -1.234, -15.115], [-2.561, 0.509, -15.226], [-8.067, 4.827, -15.192], [-1.051, 4.81, -15.161], [-7.555, 2.212, -15.158], [-7.051, -0.393, -15.145], [-5.55, 3.949, -15.085], [-6.038, 6.575, -15.132], [-3.556, 5.692, -15.138], [-2.053, 10.058, -15.098], [-4.053, 8.316, -15.082], [-5.565, -4.049, -13.198], [-8.539, -0.741, -12.904], [-3.57, 1.622, -12.931], [-8.036, -3.31, -12.917], [-6.365, 1.076, -12.915], [-2.649, 4.343, -12.942], [-7.117, 3.704, -12.815], [-9.026, 1.941, -12.801], [-3.045, 7.119, -12.838], [-1.692, -0.465, -12.873], [-6.037, -1.575, -12.595], [-7.54, -5.826, -12.781], [-3.563, -2.34, -12.664], [-5.102, 5.476, -12.597], [-5.02, 3.236, -11.619], [-1.427, 2.17, -11.551], [-4.255, -0.34, -11.368], [-9.38, 0.35, -10.962], [-4.365, 7.052, -10.817], [-9.021, 3.325, -10.774], [-7.689, -2.051, -10.64], [-6.948, 5.244, -10.63], [-1.982, 3.39, -8.966], [-4.061, -0.065, -8.833], [-5.972, 3.414, -8.777], [-6.062, -3.477, -8.685], [-8.133, -0.012, -8.626], [-2.049, 10.378, -8.552], [-4.106, 6.906, -8.412], [-6.026, 1.116, -7.865], [-2.078, 1.15, -7.858], [-3.969, 4.514, -7.829], [-8.124, -2.413, -7.759], [-8.045, 4.608, -7.766], [-4.114, -2.3, -7.757], [-2.065, 8.084, -7.721], [-8.027, -2.317, -5.325], [-2.007, 8.11, -5.325], [-6.02, 1.158, -5.325], [-8.027, 4.634, -5.325], [-2.007, 1.158, -5.325], [-4.013, 4.634, -5.325], [-4.013, -2.317, -5.325], [-6.02, -1.158, -4.506], [-8.027, 2.317, -4.506], [-4.013, 2.317, -4.506], [-6.02, 5.793, -4.506], [-8.027, -4.634, -4.506], [-2.007, 5.793, -4.506], [-2.007, -1.158, -4.506], [-6.02, -1.158, -2.048], [-8.027, 2.317, -2.048], [-4.013, 2.317, -2.048], [-6.02, 5.793, -2.048], [-8.027, -4.634, -2.048], [-2.007, 5.793, -2.048], [-2.007, -1.158, -2.048], [-4.013, 0.0, -1.229], [-6.02, 3.476, -1.229], [-2.007, 3.476, -1.229], [-4.013, 6.951, -1.229], [-6.02, -3.476, -1.229], [-8.027, 0.0, -1.229], [-2.007, 10.427, -1.229], [-4.013, 0.0, 1.229], [-6.02, 3.476, 1.229], [-2.007, 3.476, 1.229], [-4.013, 6.951, 1.229], [-6.02, -3.476, 1.229], [-8.027, 0.0, 1.229], [0.0, 0.0, 1.229], [-2.007, 1.158, 2.048], [-4.013, 4.634, 2.048], [-8.027, -2.317, 2.048], [-2.007, 8.11, 2.048], [-4.013, -2.317, 2.048], [-6.02, 1.158, 2.048], [-8.027, 4.634, 2.048], [-2.007, 1.158, 4.506], [-4.013, 4.634, 4.506], [-8.027, -2.317, 4.506], [-2.007, 8.11, 4.506], [-4.013, -2.317, 4.506], [-6.02, 1.158, 4.506], [-8.027, 4.634, 4.506], [-8.027, -4.634, 5.325], [-2.007, 5.793, 5.325], [-6.02, -1.158, 5.325], [-8.027, 2.317, 5.325], [-2.007, -1.158, 5.325], [-4.013, 2.317, 5.325], [-6.02, 5.793, 5.325], [-8.043, -4.676, 7.708], [-5.927, 5.796, 7.775], [-1.99, 5.754, 7.761], [-3.913, 2.273, 7.771], [-6.048, -1.092, 7.864], [-8.086, 2.309, 7.835], [-1.908, -1.083, 7.864], [-6.02, -3.488, 8.365], [-5.967, 3.397, 8.424], [-3.916, 6.989, 8.611], [-1.926, 3.444, 8.66], [-8.112, -0.005, 8.749], [-3.99, 0.006, 8.759], [-7.889, -6.801, 8.96], [-6.733, -3.726, 10.677], [-5.725, 2.76, 10.774], [-4.166, -3.312, 11.145], [-3.758, 7.143, 11.045], [-9.348, -0.167, 11.026], [-1.426, 3.025, 11.162], [-1.327, -0.852, 11.17], [-3.551, 0.461, 11.287], [-4.401, 4.841, 11.384], [-7.638, -5.922, 11.44], [-7.977, -1.986, 11.836], [-7.239, 4.412, 11.903], [-3.579, 2.808, 12.387], [-3.535, -1.982, 12.993], [-6.264, -0.82, 13.078], [-8.421, 0.369, 13.332], [-5.808, -3.614, 13.427], [-2.528, 5.443, 13.46], [-9.095, 2.79, 13.445], [-2.983, 8.227, 13.422], [-6.316, 2.212, 13.527], [-1.567, 0.709, 13.521], [-4.3, 0.414, 13.659], [-0.758, 3.245, 13.727], [-5.519, 4.977, 13.699], [-3.519, 2.746, 15.215], [-5.058, -1.592, 15.338], [-2.007, 7.065, 15.68], [-2.535, 9.694, 15.719], [-8.009, 1.858, 15.722], [-4.54, 7.923, 15.636], [-7.082, -3.384, 15.789], [-8.547, 4.45, 15.82], [-7.545, -0.759, 15.773], [-6.553, 6.202, 15.826], [-4.022, 5.309, 15.874], [-1.544, 4.445, 15.92], [-5.991, 3.609, 15.914], [-5.494, 1.018, 15.94], [-1.057, 1.867, 15.951], [-3.023, 0.141, 15.932], [-5.516, 5.038, 18.255], [-9.533, 1.557, 18.135], [-4.529, -0.2, 18.202], [-8.529, -3.648, 18.266], [-3.509, 6.785, 18.108], [-7.536, 3.295, 18.135], [-2.536, 1.571, 18.168], [-6.525, -1.915, 18.056], [-2.013, -1.066, 18.113], [-6.024, -4.526, 18.114], [-3.02, 4.154, 18.18], [-7.033, 0.681, 18.146], [-4.012, -2.791, 18.094], [-8.021, -6.269, 18.159], [-5.006, 2.436, 18.169], [-9.026, -1.036, 18.16], [-6.52, 2.156, 20.483], [-2.514, 5.62, 20.478], [-5.521, -3.058, 20.352], [-1.513, 0.411, 20.449], [-4.519, 3.884, 20.574], [-8.53, 0.414, 20.535], [-3.509, -1.327, 20.468], [-7.519, -4.813, 20.519], [-5.014, 6.499, 20.474], [-9.023, 3.02, 20.516], [-4.017, 1.282, 20.529], [-8.027, -2.182, 20.512], [-7.033, 4.753, 20.533], [-3.003, 8.229, 20.494], [-6.032, -0.444, 20.503], [-2.012, 3.011, 20.543]]}}], "notes_on_the_results": {"notes": ["at hole barriers under 0.02 eV the Fermi level is inside r²SCAN's own valence band, whose holes may hold the barrier up", "in all of its cells the two crystals have mixed, so the interface isn't abrupt: the barrier there is that of the mixed layer found, and not of the contact's own crystal and face, and the interface energy includes the heat of that reaction, as far as this thin cell and short search let it go", "the search could add or remove atoms at the chemical potentials given, as if from a reservoir, and the interface energy includes what that gained; had the two crystals been their only source, with pure elements left over, the same cells would give 1.03 J/m², or less if those elements reacted in turn"]}, "run_times": ["structure search with the learned potential PET-MAD, 2 runs (195 to 201 atoms): 741 to 1,495 s each on 16 vCPUs (AMD EPYC).", "r²SCAN relaxation in our DFT code, 2 runs (195 to 201 atoms): 602 to 763 s each on 60 vCPUs (Intel Xeon).", "r²SCAN single point in our DFT code (201 atoms): 1,601 s on 60 vCPUs (AMD EPYC).", "r²SCAN single point in our DFT code (195 atoms): 324 s on 60 vCPUs (AMD EPYC)."]}